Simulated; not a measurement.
{"material": "Ru₂B₃ on 6H-SiC(000-1)", "family": "contacts to silicon carbide", "design": {"semiconductor": "6H-SiC", "face": "(000-1)", "contact": "Ru2B3"}, "name": "Ru₂B₃ on 6H-SiC(000-1)", "semiconductor": "6H-SiC", "semiconductor_face": "(000-1)", "contact": "Ru2B3", "contact_structure": "relaxed from COD 1510952", "contact_space_group": "P6_3/mmc", "spin": "none, so any magnetic order is left out", "terminating_element": null, "segregated_element": null, "method": "Periodic cells of alternating semiconductor and contact, each with two interfaces and its own orientation of the contact, which takes the strain. The learned potential PET-MAD chose each cell's endings and arrangement. Our DFT code then relaxed all but the semiconductor's middle in r²SCAN (PAW, 480 eV). A barrier joins r²SCAN's Fermi level to the bulk's HSE06 band edges through the electrostatic potential in that middle, with spin–orbit coupling in the valence edge. It is the named face's, and the interface energy is the mean of that face's and the opposite one's. The interface energy is against the bulk semiconductor and the strained contact, whose strain energy is the learned potential's, at the chemical potentials given, which are in the middle of any range that is left free, and against the pure element for any added atoms. That with no reservoir has each cell at the potentials that favour it least, of those that the two crystals allow. A relaxation has settled once its forces are under 0.12 eV/Å and the next step promises under 0.03 eV, or once they are under 0.35 eV/Å and two steps have gained under 0.03 eV.", "check_against_measurements": {"summary": "This method failed its comparison with measurements on such contacts. Against 8 published barriers of cleanly laid or reacted contacts on bare 6H-SiC, it was 0.39 eV off (root mean square), and 0.18 eV too high on average. Seven more, on oxygen-covered 3C-SiC, were 0.71 eV too low. Over all 15, the difference between two contacts was 0.51 eV off, which is worse than the 0.41 eV of predicting none, and had the right sign in only 12 of 23 pairs that differ by 0.2 eV or more. Most compounds, and interface energies, are unchecked. The calculated gaps are 0.11 to 0.14 eV under the measured ones in Hara's thesis (Kyoto University). So these values are this method's, and aren't known to be a real contact's.", "properties": {}}, "notes": ["with one cell, the barrier is that of the arrangement found, and another search could give a different one", "on this polar face the barrier is rough, as the potential's slope in the semiconductor's middle is followed in a straight line to the face", "every interface is clean and at 0 K; the search lets the outer 3 to 4 Å of each crystal mix, which for a reactive metal can take up most or all of the contact, as that may be only 11 Å thick", "the search is short and can miss the lowest arrangement, and the barriers have no image lowering or band bending", "the k-mesh is shifted to leave out the zone's centre, so states at a band's very edge aren't sampled; a negative barrier means that the Fermi level lies in the band, and its size is rough", "VASP supplied the band edges' small steps from the k-mesh to the true extrema, and the spin–orbit shift", "the search could add or remove outer atoms, so the element that meets the contact needn't be the one that usually ends this face"], "electron_barrier_eV": 0.85, "hole_barrier_eV": 2.06, "hse06_band_gap_eV": 2.91, "interface_energy_J_per_m2": 1.0, "interface_energy_with_no_reservoir_J_per_m2": 1.78, "values_are": "means over the cells", "cells_without_a_result": 0, "barrier_standard_error_eV": 0.27, "barrier_standard_error_is": "from the 0.27 eV by which such a contact's cells usually scatter", "chemical_potentials_against_the_elements_eV": {"Si": -0.36, "C": -0.36, "Ru": -0.45, "B": -0.3}, "cells": [{"contact_face": "(0001)", "contact_strains_percent": [5.7, 5.7], "area_angstrom2": 24.6, "formula": "C24B27Ru21Si27", "electron_barrier_eV": 0.85, "hole_barrier_eV": 2.06, "interface_energy_J_per_m2": 1.0, "rough_electron_barrier_at_the_opposite_face_eV": -0.35, "k_mesh": [6, 6, 1], "largest_force_eV_per_angstrom": 0.059, "relaxation_settled": true, "thickest_mixed_layer_angstrom": 0.0, "contact_atoms": 48, "contact_atoms_over_3.6_angstrom_from_the_semiconductors": 36, "structure_from_the_learned_potential": {"lattice_angstrom": [[4.615, 2.664, 0.0], [-4.615, 2.664, 0.0], [1.538, -0.904, 42.293]], "species": ["B", "B", "B", "B", "B", "B", "Ru", "Ru", "Ru", "Si", "Si", "Si", "C", "C", "C", "Si", "Si", "Si", "C", "C", "C", "Si", "Si", "Si", "C", "C", "C", "Si", "Si", "Si", "C", "C", "C", "Si", "Si", "Si", "C", "C", "C", "Si", "Si", "Si", "C", "C", "C", "Si", "Si", "Si", "C", "C", "C", "Si", "Si", "Si", "C", "C", "C", "Si", "Si", "Si", "Ru", "Ru", "Ru", "B", "B", "B", "Ru", "Ru", "Ru", "B", "B", "B", "B", "B", "B", "Ru", "Ru", "Ru", "B", "B", "B", "Ru", "Ru", "Ru", "B", "B", "B", "B", "B", "B", "Ru", "Ru", "Ru", "B", "B", "B", "Ru", "Ru", "Ru"], "cartesian_positions_angstrom": [[-0.001, 3.562, -14.342], [1.537, 0.898, -14.342], [-1.54, 0.898, -14.342], [-0.001, 1.786, -13.568], [3.076, 1.786, -13.568], [-3.077, 1.786, -13.568], [-0.002, 3.561, -12.237], [-1.54, 0.897, -12.237], [1.537, 0.897, -12.237], [-0.004, 1.779, -10.38], [1.535, 4.444, -10.38], [-1.542, 4.444, -10.38], [-0.003, 3.554, -9.761], [1.535, 0.891, -9.761], [3.073, 3.555, -9.761], [0.001, 3.554, -7.857], [-3.076, 3.553, -7.857], [3.078, 3.554, -7.857], [-1.537, 2.665, -7.258], [0.001, 5.33, -7.257], [1.54, 2.665, -7.259], [-1.535, 2.665, -5.346], [0.003, 0.001, -5.345], [1.541, 2.665, -5.347], [1.541, 0.889, -4.729], [-1.536, 0.888, -4.73], [0.003, 3.553, -4.729], [1.538, 0.888, -2.831], [-1.538, 0.888, -2.831], [0.0, 3.553, -2.831], [0.0, 1.776, -2.204], [1.538, 4.441, -2.204], [-1.538, 4.441, -2.204], [0.0, 1.776, -0.317], [1.538, 4.441, -0.317], [-1.538, 4.441, -0.317], [-1.538, 2.664, 0.307], [0.0, 0.0, 0.307], [1.538, 2.664, 0.307], [-1.538, 2.664, 2.2], [0.0, 0.0, 2.2], [1.538, 2.664, 2.2], [0.0, 1.776, 2.831], [1.538, 4.441, 2.831], [-1.538, 4.441, 2.831], [0.0, 1.775, 4.711], [1.538, 4.439, 4.711], [-1.538, 4.439, 4.711], [1.539, 0.887, 5.35], [-1.538, 0.887, 5.35], [0.001, 3.551, 5.35], [1.538, 0.885, 7.226], [-1.539, 0.885, 7.226], [-0.0, 3.55, 7.226], [-0.0, -0.003, 7.861], [1.538, 2.661, 7.861], [-1.538, 2.661, 7.861], [0.001, -0.0, 9.729], [-1.537, 2.664, 9.729], [1.54, 2.664, 9.729], [-1.537, 0.885, 11.302], [0.001, 3.549, 11.302], [-3.075, 3.549, 11.302], [-1.538, 2.661, 12.683], [-4.615, 2.661, 12.683], [1.538, 2.661, 12.683], [-0.003, 3.546, 14.072], [-3.08, 3.546, 14.072], [3.074, 3.546, 14.072], [-4.617, 2.658, 15.433], [1.536, 2.658, 15.433], [-1.541, 2.658, 15.433], [3.074, 3.545, 16.214], [-0.002, 3.545, 16.214], [-3.079, 3.545, 16.214], [-0.002, 5.321, 17.575], [1.536, 2.656, 17.575], [-1.541, 2.656, 17.575], [-1.54, 0.882, 18.956], [-0.001, 3.547, 18.956], [-3.078, 3.547, 18.956], [-0.001, 5.322, 20.336], [1.538, 2.658, 20.336], [-1.539, 2.658, 20.336], [-1.539, 0.883, 21.699], [-0.001, 3.547, 21.699], [-3.078, 3.547, 21.699], [-4.616, 2.66, 22.475], [1.537, 2.66, 22.475], [-1.54, 2.66, 22.475], [-1.54, 0.882, 23.839], [-0.001, 3.547, 23.839], [-3.078, 3.547, 23.839], [-4.616, 2.66, 25.212], [1.538, 2.66, 25.212], [-1.539, 2.66, 25.212], [3.074, 3.546, 26.6], [-0.003, 3.546, 26.6], [-3.079, 3.546, 26.6]]}, "structure_relaxed_in_r2scan": {"lattice_angstrom": [[4.615, 2.664, 0.0], [-4.615, 2.664, 0.0], [1.537, -0.903, 42.162]], "species": ["B", "B", "B", "B", "B", "B", "Ru", "Ru", "Ru", "Si", "Si", "Si", "C", "C", "C", "Si", "Si", "Si", "C", "C", "C", "Si", "Si", "Si", "C", "C", "C", "Si", "Si", "Si", "C", "C", "C", "Si", "Si", "Si", "C", "C", "C", "Si", "Si", "Si", "C", "C", "C", "Si", "Si", "Si", "C", "C", "C", "Si", "Si", "Si", "C", "C", "C", "Si", "Si", "Si", "Ru", "Ru", "Ru", "B", "B", "B", "Ru", "Ru", "Ru", "B", "B", "B", "B", "B", "B", "Ru", "Ru", "Ru", "B", "B", "B", "Ru", "Ru", "Ru", "B", "B", "B", "B", "B", "B", "Ru", "Ru", "Ru", "B", "B", "B", "Ru", "Ru", "Ru"], "cartesian_positions_angstrom": [[0.0, 3.557, -14.278], [1.538, 0.892, -14.278], [-1.538, 0.892, -14.278], [0.0, 1.779, -13.474], [3.077, 1.779, -13.474], [-3.077, 1.779, -13.474], [0.0, 3.556, -12.119], [-1.538, 0.892, -12.119], [1.539, 0.892, -12.119], [0.0, 1.777, -10.39], [1.539, 4.442, -10.39], [-1.538, 4.442, -10.39], [0.0, 3.554, -9.749], [1.539, 0.889, -9.75], [3.077, 3.553, -9.75], [-0.0, 3.552, -7.875], [-3.077, 3.553, -7.875], [3.076, 3.552, -7.876], [-1.539, 2.664, -7.259], [0.0, 5.329, -7.26], [1.538, 2.664, -7.259], [-1.538, 2.665, -5.354], [-0.0, 0.0, -5.354], [1.538, 2.665, -5.354], [1.538, 0.888, -4.729], [-1.539, 0.888, -4.729], [-0.0, 3.553, -4.728], [1.538, 0.888, -2.831], [-1.538, 0.888, -2.831], [0.0, 3.553, -2.831], [0.0, 1.776, -2.204], [1.538, 4.441, -2.204], [-1.538, 4.441, -2.204], [0.0, 1.776, -0.317], [1.538, 4.441, -0.317], [-1.538, 4.441, -0.317], [-1.538, 2.664, 0.307], [0.0, 0.0, 0.307], [1.538, 2.664, 0.307], [-1.538, 2.664, 2.2], [0.0, 0.0, 2.2], [1.538, 2.664, 2.2], [0.0, 1.776, 2.831], [1.538, 4.441, 2.831], [-1.538, 4.441, 2.831], [0.001, 1.774, 4.725], [1.539, 4.439, 4.725], [-1.538, 4.439, 4.725], [1.539, 0.886, 5.349], [-1.538, 0.886, 5.349], [0.0, 3.55, 5.349], [1.539, 0.886, 7.244], [-1.538, 0.886, 7.244], [0.0, 3.55, 7.244], [0.0, -0.002, 7.86], [1.539, 2.662, 7.86], [-1.538, 2.662, 7.86], [-0.0, -0.002, 9.748], [-1.539, 2.662, 9.747], [1.538, 2.662, 9.748], [-1.539, 0.886, 11.298], [-0.0, 3.55, 11.298], [-3.077, 3.55, 11.298], [-1.539, 2.663, 12.677], [-4.616, 2.663, 12.677], [1.538, 2.663, 12.677], [-0.001, 3.549, 14.055], [-3.078, 3.549, 14.055], [3.076, 3.549, 14.055], [-4.616, 2.659, 15.4], [1.537, 2.659, 15.4], [-1.539, 2.659, 15.4], [3.076, 3.546, 16.212], [-0.001, 3.546, 16.212], [-3.078, 3.546, 16.212], [-0.001, 5.322, 17.557], [1.537, 2.657, 17.557], [-1.54, 2.657, 17.557], [-1.54, 0.879, 18.934], [-0.001, 3.543, 18.934], [-3.078, 3.543, 18.934], [-0.001, 5.322, 20.317], [1.537, 2.657, 20.317], [-1.54, 2.657, 20.317], [-1.54, 0.882, 21.656], [-0.001, 3.546, 21.656], [-3.078, 3.546, 21.656], [-4.616, 2.659, 22.473], [1.537, 2.659, 22.473], [-1.54, 2.659, 22.473], [-1.54, 0.882, 23.812], [-0.001, 3.547, 23.812], [-3.078, 3.547, 23.812], [-4.616, 2.661, 25.178], [1.537, 2.661, 25.178], [-1.54, 2.661, 25.178], [3.075, 3.544, 26.57], [-0.001, 3.544, 26.57], [-3.078, 3.544, 26.57]]}}], "notes_on_the_results": {"notes": ["the search could add or remove atoms at the chemical potentials given, as if from a reservoir, and the interface energy includes what that gained; had the two crystals been their only source, with pure elements left over, the same cells would give 1.78 J/m², or less if those elements reacted in turn"]}, "run_times": ["structure search with the learned potential PET-MAD, 3 runs (99 to 281 atoms): 967 to 1,827 s each on 16 vCPUs (AMD EPYC).", "r²SCAN relaxation in our DFT code (99 atoms): 135 s on 16 vCPUs (Intel Xeon).", "r²SCAN single point in our DFT code (99 atoms): 370 s on 16 vCPUs (Intel Xeon)."]}